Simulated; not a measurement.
{"formula": "BaGa2O4", "space_group": "Cmc2_1", "property": "electronic permittivity and Born charges", "method": {"name": "HSE06 perturbation theory, with the ions held, on the structure from r²SCAN", "program": "dft", "known_error": "In our tests of HSE06 on 19 crystals without moments, the electronic permittivity was typically 2% from the measured one, and at worst 35% too low."}, "notes": ["Those differ slightly, which adds to the error of any difference between the runs, and can by itself fail a check.", "The indices and the reflectance, at normal incidence, hold well below the gap and above the vibrations, and the polarisability is by Clausius and Mossotti's relation. A single permittivity is a mean over directions, and the single index and the reflectance follow from the mean electronic permittivity. The principal indices are listed lowest first, and the birefringence is their spread.", "Tensors have x along a and y in the plane of a and b, and a Born tensor is that of the atom at its site's listed position, with a row for each direction of the field. An element's sites are numbered in the structure's order.", "The structure's stability wasn't tested in HSE06.", "The remaining notes are on the crystal's structure and ground state.", "The gap in r²SCAN is typically 20 to 30% too narrow, by our tests."], "caution": "Some of these results are doubtful; see the notes after them.", "structure": {"cell": {"a": 8.51, "b": 18.835, "c": 5.337}, "sites": [["Ba", "4a", 0, 0.1195, 0], ["Ba", "4a", 0, 0.37, 0.4643], ["Ga", "8b", 0.2042, 0.2102, 0.4728], ["Ga", "8b", 0.216, 0.0442, 0.4935], ["O", "4a", 0, 0.0525, 0.4845], ["O", "4a", 0, 0.2205, 0.3655], ["O", "8b", 0.2101, 0.3732, 0.8515], ["O", "8b", 0.2116, 0.2107, 0.818], ["O", "8b", 0.2243, 0.4635, 0.324]], "relaxed_in": "r²SCAN", "starting_structure": "a guess, made by putting other elements into another crystal's structure, and relaxing or resizing it with learned potentials"}, "values": {"electronic_permittivity": 3.14, "refractive_index": 1.77, "principal_refractive_indices": [1.749, 1.778, 1.791], "birefringence": 0.041, "reflectance_below_the_gap": 0.078, "electronic_polarisability_Å3_per_formula_unit": 10.6, "electronic_permittivity_tensor": [[3.06, 0, 0], [0, 3.21, 0], [0, 0, 3.16]], "born_charges_e": [{"site": "Ba1", "mean": 2.61, "tensor": [[2.4, 0, 0], [0, 2.69, 0.02], [0, 0.06, 2.73]]}, {"site": "Ba2", "mean": 2.73, "tensor": [[3.31, 0, 0], [0, 2.56, -0.05], [0, -0.04, 2.32]]}, {"site": "Ga1", "mean": 2.69, "tensor": [[2.52, 0.19, 0.26], [-0.02, 2.77, 0.11], [-0.03, -0.2, 2.78]]}, {"site": "Ga2", "mean": 2.66, "tensor": [[2.4, 0.02, 0], [-0.01, 2.84, -0.15], [0.01, 0.15, 2.74]]}, {"site": "O1", "mean": -2.02, "tensor": [[-2.63, 0, 0], [0, -1.64, 0.06], [0, 0.02, -1.77]]}, {"site": "O2", "mean": -2.02, "tensor": [[-2.64, 0, 0], [0, -1.83, -0.28], [0, -0.2, -1.59]]}, {"site": "O3", "mean": -1.99, "tensor": [[-1.73, -0.13, -0.3], [0.01, -2.41, -0.05], [-0.25, -0.05, -1.82]]}, {"site": "O4", "mean": -2.01, "tensor": [[-1.73, -0.51, -0.29], [-0.36, -2.0, -0.21], [-0.14, -0.15, -2.3]]}, {"site": "O5", "mean": -2.0, "tensor": [[-1.69, -0.33, 0.12], [-0.25, -2.08, -0.27], [0.09, -0.29, -2.24]]}]}, "ground_state": {"method": "r²SCAN", "program": "dft", "energy_above_hull_meV_per_atom": 0, "magnetic_order": "none"}, "notes_on_the_results": {"notes": ["The field's k-mesh was a little too coarse. So HSE06's response is corrected by two thirds of the change that r²SCAN shows from that mesh to a converged one, since HSE06's electronic permittivity changed by about that share in our tests. Uncorrected, the mean electronic permittivity is 3.13."]}, "run_times": {"this_property": ["HSE06 single point (28 atoms, 9 k-points): 24 s on 16 vCPUs (AMD EPYC).", "HSE06 DFPT permittivity and Born charges with their ground state (28 atoms, 9 k-points): 16 min on 16 vCPUs (AMD EPYC).", "r²SCAN DFPT permittivity and Born charges with their ground state (28 atoms, 9 k-points): 94 s on 16 vCPUs (AMD EPYC).", "r²SCAN DFPT permittivity and Born charges with their ground state (28 atoms, 24 k-points, further k-points of its own for the field's response): 22 s on 16 vCPUs (AMD EPYC).", "Together these used 4.8 vCPU-hours."]}}